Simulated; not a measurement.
{"formula": "YPd9Bi2", "space_group": "P4/mmm", "property": "optical response and colour of a metal", "method": {"name": "r²SCAN", "program": "dft", "known_error": "In our tests on 21 metals, its reflectance near 633 nm missed the measured one by 4 percentage points in the median, but by 19 to 28 in copper, TiN and AuAl₂, and in an earlier test by 38 in VN."}, "notes": ["The spectrum is that of independent particles, without local fields or spin–orbit coupling. The free electrons' damping isn't calculated, but taken as 0.1 eV. The transitions between bands are smeared by 0.1 eV, and their lifetimes, which would smooth peaks and dips, are left out.", "A reflectance is a flat surface's at normal incidence, and the colour is that of its mirror reflection in daylight. They and ε are means over polarisations. The film is free-standing and has that mean ε, and the sunlight is AM1.5G. The sphere is far smaller than the wavelength, and a value for a range is a mean over photon energy.", "The lowest plasmon is taken as the first energy at which ε₁ rises through zero with an ε₂ under 2, or under 5 if that zero is sharp."], "structure": {"cell": {"a": 4.105, "c": 12.246}, "sites": [["Y", "1a", 0, 0, 0], ["Pd", "1c", 0.5, 0.5, 0], ["Pd", "2e", 0, 0.5, 0.5], ["Pd", "2h", 0.5, 0.5, 0.3371], ["Pd", "4i", 0, 0.5, 0.1672], ["Bi", "2g", 0, 0, 0.3318]], "relaxed_in": "r²SCAN", "starting_structure": "a calculated one from the Alexandria database"}, "values": {"unscreened_plasma_energy_of_free_electrons_eV": 2.91, "least_unscreened_plasma_energy_over_polarisations_eV": 2.25, "polarisation_of_plasmon_and_onset": "across c", "lowest_plasmon_eV": null, "interband_onset_eV": null, "reflectance_percent": {"450 nm": 57, "550 nm": 61, "633 nm": 61, "650 nm": 61}, "permittivity_at_633_nm": {"ε1": -1.4, "ε2": 31}, "interband_ε2": {"0.5 eV": 44, "0.75 eV": 57, "1 eV": 41, "1.25 eV": 33, "1.5 eV": 28, "2 eV": 30, "3 eV": 14, "5 eV": 7.8}, "plasmonic_quality_−ε1/ε2_at_633_nm": 0.05, "colour_CIELAB": {"L*": 82, "a*": 0, "b*": 3, "C*": 3}, "sunlight_absorbed_by_an_opaque_piece_percent": 40, "daylight_through_a_10_nm_film_percent": 17, "width_of_hyperbolic_range_eV": 0.0, "absorption_of_a_small_sphere_in_water_um2_per_um3": {"400 to 700 nm": 13, "700 to 1350 nm": 4.1}, "mean_interband_ε2_from_800_to_2500_nm": 41}, "ground_state": {"method": "r²SCAN", "program": "dft", "energy_above_hull_meV_per_atom": 11, "magnetic_order": "none"}, "notes_on_the_results": {"notes": ["The free electrons' plasma energy is 2.91 eV (3.2 across c and 2.2 along c). The plasmon is given for light polarised across c, where the crystal conducts best. That polarisation's ε₁ first rises through zero at 0.52 eV, but with an ε₂ of 45 that is too damped to count as a plasmon. That polarisation has no plasmon up to 24 eV.", "Up to 8 eV, the mean ε₂ of the transitions between bands has a local peak of 57 at 0.8 eV. For light polarised across c, the ε₂ of the transitions between bands is already over 1 at 0.3 eV, the lowest energy that is looked at, so no onset is given.", "At 633 nm, by axis, ε is −3.7 + 34i across c and 3.1 + 26i along c. Depending on the polarisation, it reflects 64% across c and 56% along c, a contrast of 7 points by the unrounded values.", "The absorption of a small sphere of it in water has no strong, clear peak between 0.5 and 5 eV, but rises to 65 μm² per μm³ by 5 eV. The sphere's plasmon needs ε₁ near −3.5 and a small ε₂.", "From 1.33 eV to 1.61 eV, ε₁ is negative for one polarisation and positive for another, and that is the widest of several such stretches. But to count as hyperbolic it has to be larger in size than ε₂ in both, and no such range is 0.05 eV wide. Within that stretch it comes nearest at 1.48 eV, where ε is 11 + 27i across c and −6.5 + 31i along c.", "The remaining notes are on the crystal's structure and ground state.", "Spin–orbit coupling takes the ground state's density of states at the Fermi level from 0.38 to 0.45 per eV per atom."]}, "run_times": {"this_property": ["r²SCAN single point with independent-particle optics (12 atoms, 288 k-points, 217 bands, k·p interpolation between the k-points): 3.3 min on 4 vCPUs (AMD EPYC)."]}}